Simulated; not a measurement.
{"formula": "BaPd(PO4)2", "space_group": "C2/m", "property": "point defect", "of": {"defect": "Pd on Ba's site"}, "method": {"name": "HSE06 supercell at one k-point, with the atoms held where r²SCAN left them after a search in PBEsol, and corrected for its size", "program": "VASP 6.6.1, with our DFT code for the band gap and the permittivities, and pydefect 0.10.1 for the correction"}, "notes": ["Charges from +4 to 0 were calculated, in a supercell of 96 atoms whose images lie 10.6 Å apart. There, at one mean-value k-point, away from Γ, VASP relaxed 22 defect structures with PBEsol, and then, with r²SCAN, the best at each charge that the defect held. A relaxation stops, often at its first step in the second functional, once it is predicted to gain under 4 meV more in the first or 8 meV in the second, and that gain is counted. One that runs out of steps may have up to 50 meV left. The size correction (after Kumagai and Oba) uses a static permittivity of 7.2 to 12.8 by axis.", "VASP then ran HSE06 on one of the defect's structures and on the perfect cell, with the atoms held. Those are the states that were stable in r²SCAN or might become so, with any other spin that lay lowest in PBEsol but that neither of the two could hold, and the hybrid hasn't tested any other charge. The valence-band top is the perfect cell's highest level, moved by r²SCAN's step from its k-point to the true top, and the gap of 2.6 eV is HSE06's by our DFT code.", "Each charge's spin was chosen at a k-point that splits degenerate levels, and in PBEsol unless another came close there, so a higher one may be the true one. Only the nearest neighbours are listed, so longer bonds may be left out.", "In such a compound of Pd, HSE06's gap may be too wide as well as too narrow, and the levels' depths err with it.", "The remaining notes are on the crystal's structure and ground state.", "In our tests on compounds of Rh, Ir, Pd, Pt or Au with oxygen or a halogen, the gap in r²SCAN was typically 30 to 50% narrower than HSE06's, which may itself be too wide."], "caution": "Some of these results are doubtful; see the notes after them.", "values": {"host_band_gap_eV": 2.6, "stable_charges": [0], "further_charges_may_be_stable": true, "transition_levels": []}, "structure": {"cell": {"a": 7.972, "b": 5.216, "c": 7.779, "beta": 95.59}, "sites": [["Ba", "2a", 0, 0, 0], ["Pd", "2c", 0, 0, 0.5], ["P", "4i", 0.3747, 0, 0.6963], ["O", "4i", 0.2471, 0, 0.5371], ["O", "4i", 0.3152, 0, 0.8753], ["O", "8j", 0.0098, 0.2577, 0.3118]], "relaxed_in": "r²SCAN", "starting_structure": "a calculated one from the Open Quantum Materials Database"}, "ground_state": {"method": "r²SCAN", "program": "our DFT code", "energy_above_hull_meV_per_atom": 2, "magnetic_order": "none"}, "notes_on_the_results": {"notes": ["The defect is neutral at every Fermi level, with no level found in the gap. No positive state was found to be stable in the gap. No negative state was found to be stable in the gap.", "Counting from the valence-band top, the study from r²SCAN's energies, in the same gap, has no level in the gap.", "At a charge of 0, it has 4 O at 1.99 to 2.14 Å, where Ba had 10 O at 2.77 to 3.10 Å (of which 6 O are now 3.29 to 4.75 Å away), and lies 1.7 Å off the site.", "Where Pd has a partly filled d or f shell, its levels are less sure, since its structures and spins come from semilocal functionals, and a hybrid too can misplace such a shell. No run was made at a negative charge, since the search stops where PBEsol shows no level of the defect's own for more electrons, so such a state isn't ruled out."], "on_the_method": {"known_error": "This sort of defect wasn't checked systematically, but donors' levels deeper than 0.1 eV were 0.3 eV from measured ones on average, and anion vacancies' 0.5 eV."}}, "run_times": {"this_property": ["Our DFT code, r²SCAN single point (12 atoms, 64 k-points): 9 s on 4 vCPUs (Intel Xeon).", "Our DFT code, HSE06 single point with band energies (12 atoms, 108 k-points, bands at 9 k-points): 4.3 min on 16 vCPUs (Intel Xeon).", "Our DFT code, r²SCAN single point with band energies (12 atoms, 108 k-points, bands at 4 k-points): 15 s on 4 vCPUs (Intel Xeon).", "Our DFT code, r²SCAN DFPT Γ-point phonons, permittivity and Born charges with their ground state (12 atoms, 96 k-points, further k-points of its own for the field's response): 31 s on 16 vCPUs (Intel Xeon).", "pydefect, finite-size charge corrections, 16 runs: 2 to 3 s each on 4 vCPUs, summing to 38 s.", "Its runs, timed or not, include those on the perfect crystal, and the semilocal search for the defect's structures."]}}